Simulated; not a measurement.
{"formula": "Tm2Mn2O7", "space_group": "Fd-3m", "property": "magnetic ordering temperature, exchange couplings and magnons", "method": {"name": "r²SCAN+U (U = 1.7 eV on Mn) fit to collinear orders' energies, with a classical Monte Carlo", "program": "Our DFT code and UppASD 6.0.2", "known_error": "On oxides and fluorides with a U it was mostly too low, and came within a quarter of the measured ordering temperature for 7 of 9 in our first test but only 1 of 11 in a second, where it gave 0.1 to 2 times the measured one, and it was far too high for a ferromagnetic iodide."}, "notes": ["The couplings are from the energies of collinear orders, with the relaxed crystal held. 10 runs were made, in cells of up to 44 atoms. The k-meshes have 25 to 64 points.", "The magnons are from linear spin-wave theory without anisotropy.", "The Curie–Weiss temperature is much rougher than an ordering temperature, and can have the wrong sign where couplings compete.", "A coupling's neighbours are the number of such pairs that an atom of its first site has, on average.", "With the same couplings, quantum spins S would have mean-field and Curie–Weiss temperatures (S + 1)/S times as large as these classical ones.", "With a U the couplings and magnons may still be too strong. Classical spins order too low, which can hide that in the temperature.", "The remaining notes are on the crystal's structure and ground state.", "Tm is calculated as trivalent, with its 4f electrons held in the core, so their moment and levels are left out. Its PAW file is pslibrary's, regenerated with an added f projector that was set by agreement with VASP.", "Tm's empty 4f level may really lie below the conduction band, and narrow the gap.", "In our tests on oxides, the gap in r²SCAN with a U missed measured ones by 0.5 eV on average, and was about as often too wide as too narrow.", "r²SCAN+U can choose the wrong magnetic order, or give one to a crystal that really has none."], "structure": {"origin_choice": 2, "cell": {"a": 9.812}, "sites": [["Tm", "16c", 0, 0, 0], ["Mn", "16d", 0.5, 0.5, 0.5], ["O", "8a", 0.125, 0.125, 0.125], ["O", "48f", 0.4194, 0.125, 0.125]], "relaxed_in": "r²SCAN+U (U = 1.7 eV on Mn)", "starting_structure": "a calculated one from the Materials Project"}, "values": {"curie_temperature_without_4f_moments_K": 55, "mean_field_temperature_without_4f_moments_K": 91, "curie_weiss_temperature_without_4f_moments_K": 91, "model_keeps_the_order": true, "magnon_bandwidth_meV": 22, "spin_wave_stiffness_meV_Å2": 26, "exchange_stiffness_pJ_per_m": 0.54, "mean_spins_with_what_they_induce_μB": {"Mn": 3.0}, "chief_couplings": [{"pair": "Mn–Mn", "distance_Å": 3.47, "neighbours": 6, "J_meV": 4.21}, {"pair": "Mn–Mn", "distance_Å": 6.01, "neighbours": 12, "J_meV": -0.1}, {"pair": "Mn–Mn", "distance_Å": 6.94, "neighbours": 6, "J_meV": -0.34}, {"pair": "Mn–Mn", "distance_Å": 6.94, "neighbours": 6, "J_meV": 0.26}]}, "ground_state": {"method": "r²SCAN+U", "program": "our DFT code", "energy_above_hull_meV_per_atom": 0, "magnetic_order_without_4f_moments": "ferromagnetic"}, "notes_on_the_results": {"notes": ["They are fitted to E = −Σ J e·e over pairs of unit vectors, so a positive J favours parallel spins. There are 4 couplings, out to 6.9 Å, which take in those of longer bonds. The fit misses the energies by 0.10 meV per spin, where those energies span 16 meV per spin. The 4f spins of Tm are left out, since those electrons are held in the core. So these results are for the other spins alone. In the real crystal the 4f spins couple to those, which can change the order, its temperature and its magnons, most where the other spins' own couplings are weak.", "All of one atom's couplings add up to: Mn +23.6 meV.", "In the model this order is stable against every small turn, so no spiral, canting or other order lies lower."]}, "run_times": {"this_property": ["Our DFT code, r²SCAN+U single point, 3 runs (22 atoms, 4×4×4 k-mesh, spin-polarised): 15 to 34 s each on 4 vCPUs (AMD EPYC), summing to 76 s.", "Our DFT code, r²SCAN+U single point, 7 runs (44 atoms, spin-polarised): from 9 s (25 k-points) to 36 s (36 k-points) on 16 vCPUs (AMD EPYC), summing to 2.5 min.", "UppASD, classical Heisenberg Monte Carlo temperature scan with the model's ground state and spin waves (4 spins and 60 couplings per cell, supercells of some thousands of spins): 25 s on 16 vCPUs (AMD EPYC).", "Together these used 52 vCPU-minutes."]}}